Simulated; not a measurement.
{"formula": "CaFeF6", "space_group": "P-1", "property": "Bader charges", "method": {"name": "r²SCAN+U (U = 2.5 eV on Fe), with Bader's analysis of the density", "program": "our DFT code", "known_error": "In our tests on over 100 crystals, our DFT code's and VASP's mean charges of an element differed by 0.01 e in the median, and by about 0.3 e at most, in perchlorates, where our DFT code's match a calculation with all the electrons."}, "notes": ["Sites are numbered by element in the order of the structure's list, and are given only where an element's atoms differ by 0.05 e or more.", "A Bader charge is not an oxidation state: in a salt it's usually smaller, and in an alloy it also counts how the atoms share the space.", "Our own script averages the atoms' charges, and gives any maximum of the density on a bond between two like atoms of a non-metal or metalloid to those atoms.", "The remaining notes are on the crystal's structure and ground state.", "In our tests on five chlorides and bromides, the gap in r²SCAN with a U was up to 1.5 eV too narrow. We have tested no fluoride, whose gap may be several eV too narrow.", "r²SCAN+U can choose the wrong magnetic order, or give one to a crystal that really has none.", "With a U, an order of the d orbitals can distort a crystal far more than it really does."], "caution": "The crystal's structure or ground state is in some doubt; see the notes after the results.", "structure": {"cell": {"a": 4.872, "b": 5.281, "c": 5.384, "alpha": 66.87, "beta": 67.22, "gamma": 63.71}, "sites": [["Ca", "1a", 0, 0, 0], ["Fe", "1h", 0.5, 0.5, 0.5], ["F", "2i", 0.1433, 0.7197, 0.7141], ["F", "2i", 0.2763, 0.5595, 0.2782], ["F", "2i", 0.4076, 0.1536, 0.7355]], "relaxed_in": "r²SCAN+U (U = 2.5 eV on Fe)", "starting_structure": "a calculated one from the Materials Project"}, "values": {"mean_charges_e": {"Ca": 1.73, "Fe": 2.27, "F": -0.67}, "charges_of_unlike_sites_e": {"F1": -0.67, "F2": -0.6, "F3": -0.72}, "mean_basin_volumes_Å3": {"Ca": 12.2, "Fe": 6.2, "F": 15.3}}, "ground_state": {"method": "r²SCAN+U", "program": "our DFT code", "energy_above_hull_meV_per_atom": 30, "magnetic_order": "ferromagnetic", "kind_of_order_is_decided_in_this_method": false}, "notes_on_the_results": {"notes": ["The remaining notes are on the crystal's structure and ground state.", "The crystal's relaxation began in space group R-3 with 8 atoms in the primitive cell, and didn't keep that symmetry.", "The crystal lies 30 meV per atom above another structure of this formula, one from our own calculations in space group C2/c.", "The magnetic order is undecided, since the lowest states are too close to rank with confidence."]}, "run_times": {"this_property": ["Our DFT code, r²SCAN+U single point with Bader charges (8 atoms, 384 k-points, spin-polarised): 37 s on 16 vCPUs (AMD EPYC)."]}}